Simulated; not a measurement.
{"formula": "W3As4", "space_group": "C2/m", "property": "relaxed structure and formation energy", "method": {"name": "r²SCAN", "program": "our DFT code", "known_error": "On compounds other than oxides and halides in our tests, it missed measured formation enthalpies by 0.06 eV per atom and volumes by 1.6% on average. Its competing phases and elements may have used any of our builds. Put on one zero, their energies agreed within 0.13 meV per atom in nine of ten, but about one magnetic run in fifty ended in another state."}, "notes": ["A learned potential took the relaxation's first steps, and DFT finished it. No distortion of lower symmetry was looked for, except any that an order of spins or orbitals brings, so the crystal may be unstable against one.", "The values with spin–orbit coupling rest on a further run, with no atom moved and the spins started along c. All the others leave it out. In our tests on six compounds, our DFT code and VASP differed by 0.01 eV per atom on average in the coupling's effect on the formation energy.", "The hull is built from a list of measured and predicted phases of these elements, in the same method. Most of those were relaxed by a learned potential and then loosely by DFT, which in a few left the potential's cell as it was.", "In our tests the cohesive energies of 22 transition metals missed by 0.4 eV per atom on average, and a compound carries its elements' errors in proportion.", "The states at the Fermi level are averaged over about 0.1 eV.", "A label such as W1 counts that element's sites, in the structure's order.", "The formation energy is relative to bcc W and black As (not its usual form).", "Our list of phases has no other structure of this formula, so none was compared.", "The magnetic orders were compared without spin–orbit coupling, which is strong on W, and can change which is lowest."], "caution": "Some of these results are doubtful; see the notes after them.", "structure": {"cell": {"a": 13.143, "b": 3.226, "c": 6.385, "beta": 115.11}, "sites": [["W", "2a", 0, 0, 0], ["W", "4i", 0.2568, 0, 0.3253], ["As", "4i", 0.0909, 0, 0.4422], ["As", "4i", 0.356, 0, 0.036]], "relaxed_in": "r²SCAN", "before_relaxation": {"source": "a calculated one from the Open Quantum Materials Database", "space_group": "C2/m", "cell": {"a": 13.309, "b": 3.167, "c": 6.46, "beta": 114.71}, "sites": [["W", "2a", 0, 0, 0], ["W", "4i", 0.2559, 0, 0.3244], ["As", "4i", 0.0899, 0, 0.437], ["As", "4i", 0.3556, 0, 0.0377]]}}, "values": {"formation_energy_eV_per_atom": -0.016, "energy_above_hull_meV_per_atom": 78, "cohesive_energy_eV_per_atom": 5.07, "band_gap_eV": 0.0, "states_at_fermi_level_per_eV_per_atom": 0.45, "unenhanced_sommerfeld_coefficient_mJ_per_K2_per_mol_of_atoms": 1.05, "density_g_per_cm3": 11.53, "volume_Å3_per_atom": 17.51, "magnetic_order": "antiferromagnetic", "kind_of_order_is_decided_in_this_method": true, "net_moment_μB_per_formula_unit": 0.0, "formation_energy_with_spin_orbit_eV_per_atom": -0.002, "band_gap_with_spin_orbit_eV": 0.0, "states_at_fermi_level_with_spin_orbit_per_eV_per_atom": 0.45, "dimensions_of_bonding": 3, "is_polar": false, "nearest_neighbours_Å": {"W–As": 2.51}, "neighbours": {"W1": "6 As (2 at 2.56 and 4 at 2.57 Å) and 4 W (2 at 3.12 and 2 at 3.23 Å) [WAs₆ octahedron, angles 78 to 102°]", "W2": "6 As at 2.51 to 2.69 Å and 5 W (2 at 2.82, 1 at 3.12 and 2 at 3.23 Å) [WAs₆ octahedron, angles 70 to 113°]", "As1": "4 W (2 at 2.51, 1 at 2.56 and 1 at 2.59 Å) and 1 As at 2.78 Å", "As2": "5 W (2 at 2.57, 1 at 2.68 and 2 at 2.69 Å) and 2 As at 3.08 Å"}, "lowest_mixture_of_other_formulas": [{"formula": "W2As3", "space_group": "C2/m", "share_of_atoms": 0.952, "formation_energy_eV_per_atom": -0.098, "structure_is_from": "the Materials Project"}, {"formula": "W", "share_of_atoms": 0.048}], "energy_above_that_mixture_meV_per_atom": 78}, "notes_on_the_results": {"notes": ["Through its 6 As, W1 shares faces with 2 W, edges with 2 W, and corners with 12 W (W–As–W 117 to 131°). Through its 6 As, W2 shares a face with 1 W, edges with 6 W, and corners with 6 W (W–As–W 117 to 131°).", "Only some starts reach its moments, and DFT often gives such a metal moments that the real one lacks, so this one's may not be real."]}, "run_times": {"relaxation_and_ground_state": ["The learned potential PET-MAD, first guess at the structure, which DFT may not use (7 atoms): 13 s on 4 vCPUs (AMD EPYC).", "Our DFT code, r²SCAN single point, 10 runs (7 atoms): from 8 s (288 k-points, light settings) to 25 s (288 k-points, spin-polarised, light settings) on 4 vCPUs (AMD EPYC), summing to 2.4 min.", "Our DFT code, r²SCAN single point, 11 runs: from 9 s (7 atoms, 768 k-points) to 2.1 min (28 atoms, 240 k-points, spin-polarised) on 16 vCPUs (AMD EPYC), summing to 6.4 min.", "Our DFT code, r²SCAN relaxation, 6 runs: from 15 s (7 atoms, 405 k-points, 8 steps) to 87 s (28 atoms, 80 k-points, spin-polarised, 9 steps) on 16 vCPUs (AMD EPYC), summing to 3.5 min.", "Our DFT code, r²SCAN single point with band energies (28 atoms, 240 k-points, bands at 244 k-points, spin-polarised): 4.1 min on 16 vCPUs (AMD EPYC).", "Our DFT code, r²SCAN single point with density of states (28 atoms, 40 k-points, 320-point k-mesh for the density of states, spin-polarised): 1.8 min on 16 vCPUs (AMD EPYC).", "Our DFT code, r²SCAN+SOC single point with density of states (28 atoms, 40 k-points, 320-point k-mesh for the density of states): 4.0 min on 16 vCPUs (AMD EPYC).", "Together these used 5.5 vCPU-hours."]}}